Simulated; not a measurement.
{"formula": "C4H6ClLiN2", "space_group": "Pca2_1", "property": "band gap", "method": {"name": "HSE06, without phonons or spin–orbit coupling, but for the values that name the coupling", "program": "dft"}, "notes": ["Coordinates of k are in the reciprocal axes of the conventional cell."], "structure": {"cell": {"a": 7.314, "b": 12.558, "c": 7.405}, "sites": [["Li", "4a", 0.0927, 0.2463, 0], ["C", "4a", 0.0432, 0.8801, 0.0411], ["C", "4a", 0.0481, 0.9942, 0.0242], ["C", "4a", 0.0826, 0.5476, 0.0289], ["C", "4a", 0.2288, 0.6219, -0.0008], ["N", "4a", 0.0535, 0.0856, 1.0103], ["N", "4a", 0.1517, 0.6804, 0.4777], ["H", "4a", -0.0303, 0.5884, 0.097], ["H", "4a", 0.0009, 0.8435, 0.9137], ["H", "4a", 0.0552, 0.1436, 0.6446], ["H", "4a", 0.0343, 0.5173, 0.8995], ["H", "4a", 0.1321, 0.4806, 0.1101], ["H", "4a", 0.1786, 0.8507, 0.0776], ["Cl", "4a", 0.22, 0.3035, 0.2688]], "relaxed_in": "r²SCAN+rVV10", "starting_structure": "a measured one from the Crystallography Open Database"}, "values": {"band_gap_eV": 6.15, "gap_type": "direct", "valence_top_at": "zone-boundary point k = (0, 0.5, 0)", "conduction_bottom_at": "zone-boundary point k = (0, 0.5, 0)", "least_direct_gap_eV": 6.15, "band_gap_with_spin_orbit_eV": 6.15}, "ground_state": {"method": "r²SCAN+rVV10", "program": "dft", "energy_above_hull_meV_per_atom": 210, "band_gap_eV": 5.13, "magnetic_order": "none"}, "notes_on_the_results": {"notes": ["Spin–orbit coupling doesn't change the gap in r²SCAN on this structure, and so is taken not to change HSE06's.", "The remaining notes are on the crystal's structure and ground state.", "Its volume ends 8% smaller than in the measured structure from which it began. The calculation leaves out thermal and zero-point expansion."], "on_the_method": {"known_error": "In our tests on 19 halides to which it gave over 6 eV, HSE06 was 2 eV narrower than the measured gap on average."}}, "run_times": {"this_property": ["HSE06 single point with band energies (56 atoms, 8 k-points, bands at 4 k-points): 48 s on 16 vCPUs (AMD EPYC).", "r²SCAN single point (56 atoms, 18 k-points): 32 s on 4 vCPUs (AMD EPYC).", "r²SCAN single point (56 atoms, 75 k-points): 20 s on 16 vCPUs (AMD EPYC).", "r²SCAN single point with band energies, 2 runs (56 atoms, 18 k-points): 19 s (bands at 4 k-points) and 36 s (bands at 37 k-points) on 16 vCPUs (AMD EPYC).", "r²SCAN+SOC single point with band energies (56 atoms, 18 k-points, with a search for the band edges over many further k-points): 2.3 min on 16 vCPUs (AMD EPYC).", "Together these used 71 vCPU-minutes.", "Of these, the runs added for a study of the band edges with spin–orbit coupling (methods run: r²SCAN, r²SCAN+SOC) used 58 vCPU-minutes.", "A calculation may also rest on runs that weren't added for it."]}}